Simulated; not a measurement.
{"formula": "Li2CePaSe4", "space_group": "P2/m", "property": "plasma frequency and Fermi velocity", "method": {"name": "r²SCAN", "program": "The DFT code and BoltzTraP2 26.3.1", "known_error": "In our tests on 28 metals, its plasma frequencies missed the measured ones by 13% in the median and were mostly too high, most of all in the magnets Fe and FeSn, at 1.7 and 2.6 times the measured."}, "notes": ["BoltzTraP2 interpolated the bands from 768 irreducible k-points. The sums over the Fermi surface are at 300 K, without spin–orbit coupling. The plasma frequency is Drude's, unscreened. All electrons are taken to have one mean free path λ, which isn't calculated. Correlations that make electrons heavier are left out.", "In reality an actinide's 5f bands are much changed by spin–orbit coupling and by correlation, which are left out, so these figures are only a rough guide wherever those bands reach the Fermi level.", "These are the figures of the magnetic order that is given, and can change much with that order.", "Where Ce's 4f states lie at the Fermi level, their correlation can make the real velocity and plasma frequency far lower.", "The remaining notes are on the crystal's structure and ground state.", "Few compounds of Pa have been made, so a missing competing phase is likelier than usual.", "r²SCAN leaves the 4f electron of trivalent Ce at the Fermi level, which can make an insulator a metal. A partly filled 4f shell has several states in r²SCAN, and a calculation can end in one that is up to 0.1 eV per atom above the lowest.", "A partly filled 5f shell has several states in r²SCAN, and a calculation can end in one that is up to 0.1 eV per atom above the lowest, with another gap and another ranking of the magnetic orders.", "r²SCAN puts the filled 5f levels of protactinium too high and the empty ones too low, which can close a gap, and then makes its magnetic order unreliable.", "r²SCAN can give a metal moments that are too large, or that the real one lacks, and can choose the wrong order."], "caution": "Some of these results are doubtful; see the notes after them.", "structure": {"cell": {"a": 6.994, "b": 4.123, "c": 7.26, "beta": 109.93}, "sites": [["Li", "1a", 0, 0, 0], ["Li", "1f", 0, 0.5, 0.5], ["Ce", "1e", 0.5, 0.5, 0], ["Pa", "1g", 0.5, 0, 0.5], ["Se", "2m", 0.2397, 0, 0.7367], ["Se", "2n", 0.2396, 0.5, 0.25]], "relaxed_in": "r²SCAN", "starting_structure": "a calculated one from the Alexandria database"}, "values": {"plasma_frequency_eV": 0.76, "rms_fermi_velocity_1e5_m_per_s": 1.52, "resistivity_times_mean_free_path_1e-16_ohm_m2": 146, "lowest_plasma_frequency_eV": 0.68, "highest_plasma_frequency_eV": 0.8, "resistivity_times_mean_free_path_along_best_axis_1e-16_ohm_m2": 123, "resistivity_times_mean_free_path_along_worst_axis_1e-16_ohm_m2": 185, "spin_polarisation_of_current_percent": 91}, "ground_state": {"method": "r²SCAN", "program": "dft", "energy_above_hull_meV_per_atom": 40, "magnetic_order": "ferromagnetic", "kind_of_order_is_decided_in_this_method": false}, "notes_on_the_results": {"notes": ["The plasma frequency is 0.80 eV along b, 0.79 at 19° from the normal to the bc plane and 0.68 at 19° from c, with a root mean square of 0.76.", "The resistivity times λ is 123 × 10⁻¹⁶ Ω m² along b, 141 at 4° from [101] and 185 along [10−1], with a harmonic mean of 146.", "The mean plasma frequency is 0.74 eV for the majority spin and 0.16 eV for the minority spin, which add in squares. In these sums the two spins have 0.23 and 0.01 states per eV and atom, with root-mean-square velocities of 1.52 and 1.65 × 10⁵ m/s. With one relaxation time, the current's spin polarisation is 91%, in favour of the majority spin.", "In this method it has few carriers, whose number rests on a slight overlap of the bands, so these figures are only rough.", "The remaining notes are on the crystal's structure and ground state.", "The ground state's moments on protactinium are the spins alone, without the orbital moments that spin–orbit coupling brings. The real moments on protactinium, and their order, may be quite different, or they may vanish.", "The magnetic order is undecided, since the lowest states are too close to rank with confidence.", "Spin–orbit coupling takes the ground state's density of states at the Fermi level from 0.26 to 0.44 per eV per atom."]}, "run_times": {"this_property": ["r²SCAN single point with band energies, 5 runs (8 atoms, 432 k-points, spin-polarised): from 75 s (bands at 113 k-points) to 5.0 min (bands at 288 k-points) on 16 vCPUs, summing to 16 min.", "BoltzTraP2, band interpolation and Boltzmann transport, 3 runs (8 atoms, 10 bands): from 4 s (113 irreducible k-points) to 6 s (768 irreducible k-points) on 4 vCPUs (Intel Xeon), summing to 14 s.", "Together these used 4.4 vCPU-hours."]}}